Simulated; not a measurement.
{"formula": "KSr2GaO4", "space_group": "Cmcm", "property": "band gap", "method": {"name": "HSE06, without phonons or spin–orbit coupling, but for the values that name the coupling", "program": "dft", "known_error": "In our tests on 31 oxides and halides of Zn, Cd, Ga, In, Ge, Sn or Sb, HSE06's gap was nearly always narrower than the measured one, by 0.55 eV on average."}, "notes": ["Coordinates of k are in the reciprocal axes of the conventional cell."], "structure": {"cell": {"a": 3.469, "b": 12.678, "c": 12.322}, "sites": [["K", "4c", 0, 0.0907, 0.25], ["Sr", "8f", 0, 0.3704, 0.0357], ["Ga", "4c", 0, 0.8174, 0.25], ["O", "4a", 0, 0, 0], ["O", "4c", 0, 0.3947, 0.25], ["O", "8f", 0, 0.2552, 0.6233]], "relaxed_in": "r²SCAN", "starting_structure": "a calculated one from the Alexandria database"}, "values": {"band_gap_eV": 3.86, "gap_type": "indirect", "valence_top_at": "zone-boundary point k = (0, 1, 0)", "conduction_bottom_at": "Γ", "least_direct_gap_eV": 3.94, "least_direct_gap_at": "Γ", "band_gap_with_spin_orbit_eV": 3.86}, "ground_state": {"method": "r²SCAN", "program": "dft", "energy_above_hull_meV_per_atom": 63, "band_gap_eV": 2.84, "magnetic_order": "none"}, "notes_on_the_results": {"notes": ["Spin–orbit coupling doesn't change the gap in r²SCAN on this structure, and so is taken not to change HSE06's."]}, "run_times": {"this_property": ["HSE06 single point with band energies (16 atoms, 40 k-points, bands at 4 k-points): 32 s on 16 vCPUs (Intel Xeon).", "r²SCAN+SOC single point with band energies (16 atoms, 48 k-points, with a search for the band edges over many further k-points): 19 s on 16 vCPUs (Intel Xeon).", "Together these used 14 vCPU-minutes.", "Of these, the runs added for a study of the band edges with spin–orbit coupling (methods run: r²SCAN+SOC) used 5.1 vCPU-minutes.", "A calculation may also rest on runs that weren't added for it."]}}